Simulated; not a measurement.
{"formula": "Ba2Si3O8", "space_group": "P2_1", "property": "Raman spectrum", "method": {"name": "harmonic modes at Γ, from force constants, Born charges and Raman tensors by perturbation theory in r²SCAN, with Placzek's formula for a powder's areas at 532 nm and 300 K, off resonance", "program": "The DFT code, with our own scripts for the modes, their symmetries and their areas", "known_error": "In our tests on 40 insulators, half of 110 measured Raman lines were met within 1.4%, and nine in ten within 7%; the line of largest area was the one that is measured strongest in 8 of 10 crystals (whose spectra we took from memory), and no efficiency was set against a measured one."}, "notes": ["Strongest means of largest area. Widths aren't calculated, and a narrow line may stand taller.", "Polar modes are given at their transverse frequencies, with only the Raman area that is scattered within about 15 cm⁻¹ of those. Their longitudinal and oblique waves scatter at other frequencies, and are left out of the lines, the total and the shares.", "Stability away from Γ wasn't calculated.", "The remaining notes are on the crystal's structure and ground state.", "The gap in r²SCAN is typically 20 to 30% too narrow, by our tests."], "structure": {"cell": {"a": 12.47, "b": 4.693, "c": 13.992, "beta": 93.49}, "sites": [["Ba", "2a", 0.0819, 0, 0.1107], ["Ba", "2a", 0.083, 0.9547, 0.6112], ["Ba", "2a", 0.356, 0.4678, 0.5308], ["Ba", "2a", 0.3568, 0.4554, 0.0329], ["Si", "2a", 0.1498, 0.0221, 0.3886], ["Si", "2a", 0.1506, 0.9311, 0.8884], ["Si", "2a", 0.2236, 0.4323, 0.7752], ["Si", "2a", 0.224, 0.5289, 0.2758], ["Si", "2a", 0.4715, 0.5256, 0.812], ["Si", "2a", 0.475, 0.5268, 0.3123], ["O", "2a", 0.0293, 0.9531, 0.4153], ["O", "2a", 0.0309, 0.0097, 0.9152], ["O", "2a", 0.1409, 0.6031, 0.8424], ["O", "2a", 0.1469, 0.356, 0.3475], ["O", "2a", 0.184, 0.8576, 0.2898], ["O", "2a", 0.1898, 0.1003, 0.7923], ["O", "2a", 0.213, 0.4494, 0.1659], ["O", "2a", 0.2135, 0.499, 0.6644], ["O", "2a", 0.2352, 0.9539, 0.9787], ["O", "2a", 0.2347, 0.9815, 0.4778], ["O", "2a", 0.3428, 0.49, 0.8272], ["O", "2a", 0.3457, 0.4971, 0.3253], ["O", "2a", 0.4649, 0.9468, 0.5886], ["O", "2a", 0.4657, 0.9443, 0.0901], ["O", "2a", 0.4962, 0.8587, 0.7855], ["O", "2a", 0.4986, 0.3592, 0.7136]], "relaxed_in": "r²SCAN", "starting_structure": "a calculated one from the Materials Project"}, "values": {"lines_allowed_by_symmetry": 153, "strongest_line_cm-1": 1064, "strongest_line_percent_of_area": 11, "strongest_line_efficiency_1e-9_per_cm_per_sr": 14, "total_efficiency_1e-9_per_cm_per_sr": 130, "lines": [{"frequency_cm-1": 52, "symmetry": "A", "area_percent_of_strongest": 10, "kinetic_energy_and_motion": "Ba 68%, O 23%"}, {"frequency_cm-1": 55, "symmetry": "B", "area_percent_of_strongest": "<1", "kinetic_energy_and_motion": "Ba 71%, O 17%"}, {"frequency_cm-1": 58, "symmetry": "A", "area_percent_of_strongest": 1, "kinetic_energy_and_motion": "Ba 93%"}, {"frequency_cm-1": 58, "symmetry": "B", "area_percent_of_strongest": "<1", "kinetic_energy_and_motion": "Ba 67%, O 24%"}, {"frequency_cm-1": 63, "symmetry": "B", "area_percent_of_strongest": 2, "kinetic_energy_and_motion": "Ba 78%, O 16%"}, {"frequency_cm-1": 63, "symmetry": "A", "area_percent_of_strongest": 8, "kinetic_energy_and_motion": "Ba 68%, O 21%"}, {"frequency_cm-1": 67, "symmetry": "B", "area_percent_of_strongest": "<1", "kinetic_energy_and_motion": "Ba 80%"}, {"frequency_cm-1": 68, "symmetry": "A", "area_percent_of_strongest": 1, "kinetic_energy_and_motion": "Ba 42%, O 38%, Si 19%"}, {"frequency_cm-1": 70, "symmetry": "B", "area_percent_of_strongest": 2, "kinetic_energy_and_motion": "Ba 71%, O 20%"}, {"frequency_cm-1": 71, "symmetry": "A", "area_percent_of_strongest": 3, "kinetic_energy_and_motion": "Ba 87%"}, {"frequency_cm-1": 73, "symmetry": "B", "area_percent_of_strongest": 2, "kinetic_energy_and_motion": "Ba 71%, O 21%"}, {"frequency_cm-1": 77, "symmetry": "A", "area_percent_of_strongest": "<1", "kinetic_energy_and_motion": "Ba 80%"}, {"frequency_cm-1": 79, "symmetry": "B", "area_percent_of_strongest": 20, "kinetic_energy_and_motion": "Ba 83%"}, {"frequency_cm-1": 88, "symmetry": "A", "area_percent_of_strongest": "<1", "kinetic_energy_and_motion": "Ba 69%, O 20%"}, {"frequency_cm-1": 89, "symmetry": "B", "area_percent_of_strongest": 2, "kinetic_energy_and_motion": "Ba 43%, O 41%, Si 16%"}, {"frequency_cm-1": 90, "symmetry": "A", "area_percent_of_strongest": 3, "kinetic_energy_and_motion": "Ba 81%"}, {"frequency_cm-1": 92, "symmetry": "B", "area_percent_of_strongest": 2, "kinetic_energy_and_motion": "Ba 55%, O 30%"}, {"frequency_cm-1": 94, "symmetry": "A", "area_percent_of_strongest": 7, "kinetic_energy_and_motion": "Ba 83%"}, {"frequency_cm-1": 95, "symmetry": "A", "area_percent_of_strongest": 3, "kinetic_energy_and_motion": "Ba 42%, O 41%, Si 17%"}, {"frequency_cm-1": 97, "symmetry": "B", "area_percent_of_strongest": 5, "kinetic_energy_and_motion": "Ba 44%, O 36%, Si 20%"}, {"frequency_cm-1": 98, "symmetry": "A", "area_percent_of_strongest": 5, "kinetic_energy_and_motion": "O 42%, Ba 37%, Si 21%"}, {"frequency_cm-1": 101, "symmetry": "B", "area_percent_of_strongest": "<1", "kinetic_energy_and_motion": "O 42%, Ba 38%, Si 20%"}, {"frequency_cm-1": 102, "symmetry": "B", "area_percent_of_strongest": 3, "kinetic_energy_and_motion": "Ba 43%, O 40%, Si 17%"}, {"frequency_cm-1": 103, "symmetry": "A", "area_percent_of_strongest": 11, "kinetic_energy_and_motion": "O 50%, Ba 33%, Si 17%"}, {"frequency_cm-1": 106, "symmetry": "A", "area_percent_of_strongest": 2, "kinetic_energy_and_motion": "O 63%, Si 19%, Ba 18%"}, {"frequency_cm-1": 109, "symmetry": "A", "area_percent_of_strongest": "<1", "kinetic_energy_and_motion": "Ba 64%, O 24%"}, {"frequency_cm-1": 110, "symmetry": "B", "area_percent_of_strongest": "<1", "kinetic_energy_and_motion": "O 58%, Ba 31%"}, {"frequency_cm-1": 113, "symmetry": "A", "area_percent_of_strongest": 4, "kinetic_energy_and_motion": "Ba 68%, O 25%"}, {"frequency_cm-1": 117, "symmetry": "B", "area_percent_of_strongest": "<1", "kinetic_energy_and_motion": "Ba 74%, O 18%"}, {"frequency_cm-1": 118, "symmetry": "B", "area_percent_of_strongest": 2, "kinetic_energy_and_motion": "Ba 52%, O 39%"}, {"frequency_cm-1": 121, "symmetry": "B", "area_percent_of_strongest": "<1", "kinetic_energy_and_motion": "O 59%, Ba 31%"}, {"frequency_cm-1": 123, "symmetry": "A", "area_percent_of_strongest": 2, "kinetic_energy_and_motion": "O 52%, Ba 39%"}, {"frequency_cm-1": 128, "symmetry": "A", "area_percent_of_strongest": "<1", "kinetic_energy_and_motion": "Ba 43%, O 39%, Si 18%"}, {"frequency_cm-1": 129, "symmetry": "B", "area_percent_of_strongest": 2, "kinetic_energy_and_motion": "O 64%, Ba 20%, Si 16%"}, {"frequency_cm-1": 138, "symmetry": "A", "area_percent_of_strongest": 10, "kinetic_energy_and_motion": "O 57%, Ba 27%, Si 16%"}, {"frequency_cm-1": 143, "symmetry": "A", "area_percent_of_strongest": 10, "kinetic_energy_and_motion": "O 70%, Si 22%"}, {"frequency_cm-1": 152, "symmetry": "A", "area_percent_of_strongest": 1, "kinetic_energy_and_motion": "O 64%, Si 24%"}, {"frequency_cm-1": 154, "symmetry": "B", "area_percent_of_strongest": 5, "kinetic_energy_and_motion": "O 47%, Ba 37%, Si 16%"}, {"frequency_cm-1": 157, "symmetry": "B", "area_percent_of_strongest": 13, "kinetic_energy_and_motion": "O 61%, Ba 25%"}, {"frequency_cm-1": 157, "symmetry": "A", "area_percent_of_strongest": 5, "kinetic_energy_and_motion": "O 67%, Si 22%"}, {"frequency_cm-1": 161, "symmetry": "B", "area_percent_of_strongest": 5, "kinetic_energy_and_motion": "O 73%, Ba 15%"}, {"frequency_cm-1": 164, "symmetry": "A", "area_percent_of_strongest": 4, "kinetic_energy_and_motion": "O 61%, Ba 25%"}, {"frequency_cm-1": 167, "symmetry": "B", "area_percent_of_strongest": 7, "kinetic_energy_and_motion": "O 72%, Si 19%"}, {"frequency_cm-1": 176, "symmetry": "A", "area_percent_of_strongest": 17, "kinetic_energy_and_motion": "O 70%, Si 17%"}, {"frequency_cm-1": 177, "symmetry": "B", "area_percent_of_strongest": 6, "kinetic_energy_and_motion": "O 73%, Si 16%"}, {"frequency_cm-1": 184, "symmetry": "B", "area_percent_of_strongest": 9, "kinetic_energy_and_motion": "O 80%"}, {"frequency_cm-1": 185, "symmetry": "A", "area_percent_of_strongest": 13, "kinetic_energy_and_motion": "O 77%"}, {"frequency_cm-1": 200, "symmetry": "B", "area_percent_of_strongest": 9, "kinetic_energy_and_motion": "O 79%"}, {"frequency_cm-1": 204, "symmetry": "A", "area_percent_of_strongest": 15, "kinetic_energy_and_motion": "O 88%"}, {"frequency_cm-1": 207, "symmetry": "A", "area_percent_of_strongest": 5, "kinetic_energy_and_motion": "O 81%, Si 17%"}, {"frequency_cm-1": 209, "symmetry": "B", "area_percent_of_strongest": 3, "kinetic_energy_and_motion": "O 74%, Si 18%"}, {"frequency_cm-1": 214, "symmetry": "A", "area_percent_of_strongest": "<1", "kinetic_energy_and_motion": "O 84%"}, {"frequency_cm-1": 220, "symmetry": "B", "area_percent_of_strongest": "<1", "kinetic_energy_and_motion": "O 87%"}, {"frequency_cm-1": 227, "symmetry": "A", "area_percent_of_strongest": 2, "kinetic_energy_and_motion": "O 86%"}, {"frequency_cm-1": 229, "symmetry": "B", "area_percent_of_strongest": 2, "kinetic_energy_and_motion": "O 86%"}, {"frequency_cm-1": 241, "symmetry": "A", "area_percent_of_strongest": 20, "kinetic_energy_and_motion": "O 90%"}, {"frequency_cm-1": 252, "symmetry": "B", "area_percent_of_strongest": 4, "kinetic_energy_and_motion": "O 85%"}, {"frequency_cm-1": 253, "symmetry": "B", "area_percent_of_strongest": 32, "kinetic_energy_and_motion": "O 88%"}, {"frequency_cm-1": 255, "symmetry": "A", "area_percent_of_strongest": "<1", "kinetic_energy_and_motion": "O 88%"}, {"frequency_cm-1": 268, "symmetry": "A", "area_percent_of_strongest": "<1", "kinetic_energy_and_motion": "O 95%"}, {"frequency_cm-1": 274, "symmetry": "B", "area_percent_of_strongest": 7, "kinetic_energy_and_motion": "O 94%"}, {"frequency_cm-1": 276, "symmetry": "A", "area_percent_of_strongest": "<1", "kinetic_energy_and_motion": "O 90%"}, {"frequency_cm-1": 283, "symmetry": "A", "area_percent_of_strongest": 26, "kinetic_energy_and_motion": "O 87%"}, {"frequency_cm-1": 283, "symmetry": "B", "area_percent_of_strongest": 54, "kinetic_energy_and_motion": "O 91%"}, {"frequency_cm-1": 291, "symmetry": "B", "area_percent_of_strongest": 18, "kinetic_energy_and_motion": "O 86%"}, {"frequency_cm-1": 298, "symmetry": "A", "area_percent_of_strongest": "<1", "kinetic_energy_and_motion": "O 87%"}, {"frequency_cm-1": 305, "symmetry": "B", "area_percent_of_strongest": "<1", "kinetic_energy_and_motion": "O 82%, Si 18%"}, {"frequency_cm-1": 309, "symmetry": "B", "area_percent_of_strongest": "<1", "kinetic_energy_and_motion": "O 88%"}, {"frequency_cm-1": 312, "symmetry": "A", "area_percent_of_strongest": 29, "kinetic_energy_and_motion": "O 90%"}, {"frequency_cm-1": 318, "symmetry": "A", "area_percent_of_strongest": 2, "kinetic_energy_and_motion": "O 89%"}, {"frequency_cm-1": 328, "symmetry": "B", "area_percent_of_strongest": "<1", "kinetic_energy_and_motion": "O 89%"}, {"frequency_cm-1": 334, "symmetry": "B", "area_percent_of_strongest": 1, "kinetic_energy_and_motion": "O 89%"}, {"frequency_cm-1": 334, "symmetry": "A", "area_percent_of_strongest": 3, "kinetic_energy_and_motion": "O 88%"}, {"frequency_cm-1": 353, "symmetry": "B", "area_percent_of_strongest": 7, "kinetic_energy_and_motion": "O 95%"}, {"frequency_cm-1": 353, "symmetry": "A", "area_percent_of_strongest": "<1", "kinetic_energy_and_motion": "O 95%"}, {"frequency_cm-1": 364, "symmetry": "A", "area_percent_of_strongest": "<1", "kinetic_energy_and_motion": "O 94%"}, {"frequency_cm-1": 367, "symmetry": "B", "area_percent_of_strongest": "<1", "kinetic_energy_and_motion": "O 96%"}, {"frequency_cm-1": 380, "symmetry": "A", "area_percent_of_strongest": 15, "kinetic_energy_and_motion": "O 82%, Si 18%"}, {"frequency_cm-1": 382, "symmetry": "B", "area_percent_of_strongest": 1, "kinetic_energy_and_motion": "O 71%, Si 29%"}, {"frequency_cm-1": 383, "symmetry": "A", "area_percent_of_strongest": 5, "kinetic_energy_and_motion": "O 74%, Si 26%"}, {"frequency_cm-1": 387, "symmetry": "B", "area_percent_of_strongest": "<1", "kinetic_energy_and_motion": "O 79%, Si 21%"}, {"frequency_cm-1": 390, "symmetry": "A", "area_percent_of_strongest": "<1", "kinetic_energy_and_motion": "O 78%, Si 21%"}, {"frequency_cm-1": 394, "symmetry": "B", "area_percent_of_strongest": "<1", "kinetic_energy_and_motion": "O 79%, Si 20%"}, {"frequency_cm-1": 425, "symmetry": "A", "area_percent_of_strongest": "<1", "kinetic_energy_and_motion": "O 69%, Si 30%"}, {"frequency_cm-1": 428, "symmetry": "B", "area_percent_of_strongest": "<1", "kinetic_energy_and_motion": "O 77%, Si 23%"}, {"frequency_cm-1": 429, "symmetry": "A", "area_percent_of_strongest": 10, "kinetic_energy_and_motion": "O 77%, Si 23%"}, {"frequency_cm-1": 433, "symmetry": "B", "area_percent_of_strongest": 2, "kinetic_energy_and_motion": "O 71%, Si 28%"}, {"frequency_cm-1": 452, "symmetry": "A", "area_percent_of_strongest": 2, "kinetic_energy_and_motion": "O 79%, Si 21%"}, {"frequency_cm-1": 453, "symmetry": "B", "area_percent_of_strongest": 2, "kinetic_energy_and_motion": "O 77%, Si 23%"}, {"frequency_cm-1": 457, "symmetry": "A", "area_percent_of_strongest": 8, "kinetic_energy_and_motion": "O 66%, Si 34%"}, {"frequency_cm-1": 461, "symmetry": "B", "area_percent_of_strongest": "<1", "kinetic_energy_and_motion": "O 71%, Si 28%"}, {"frequency_cm-1": 466, "symmetry": "A", "area_percent_of_strongest": 2, "kinetic_energy_and_motion": "O 75%, Si 25%"}, {"frequency_cm-1": 467, "symmetry": "B", "area_percent_of_strongest": "<1", "kinetic_energy_and_motion": "O 78%, Si 22%"}, {"frequency_cm-1": 477, "symmetry": "A", "area_percent_of_strongest": 9, "kinetic_energy_and_motion": "O 69%, Si 30%"}, {"frequency_cm-1": 477, "symmetry": "B", "area_percent_of_strongest": 2, "kinetic_energy_and_motion": "O 68%, Si 32%"}, {"frequency_cm-1": 490, "symmetry": "B", "area_percent_of_strongest": 6, "kinetic_energy_and_motion": "O 64%, Si 36%"}, {"frequency_cm-1": 490, "symmetry": "A", "area_percent_of_strongest": 17, "kinetic_energy_and_motion": "O 65%, Si 35%"}, {"frequency_cm-1": 505, "symmetry": "B", "area_percent_of_strongest": 2, "kinetic_energy_and_motion": "O 68%, Si 32%"}, {"frequency_cm-1": 505, "symmetry": "A", "area_percent_of_strongest": 2, "kinetic_energy_and_motion": "O 68%, Si 32%"}, {"frequency_cm-1": 511, "symmetry": "B", "area_percent_of_strongest": 1, "kinetic_energy_and_motion": "O 67%, Si 33%"}, {"frequency_cm-1": 514, "symmetry": "A", "area_percent_of_strongest": 7, "kinetic_energy_and_motion": "O 69%, Si 31%"}, {"frequency_cm-1": 527, "symmetry": "A", "area_percent_of_strongest": 39, "kinetic_energy_and_motion": "O 68%, Si 32%"}, {"frequency_cm-1": 528, "symmetry": "B", "area_percent_of_strongest": 4, "kinetic_energy_and_motion": "O 70%, Si 30%"}, {"frequency_cm-1": 531, "symmetry": "B", "area_percent_of_strongest": 8, "kinetic_energy_and_motion": "O 63%, Si 37%"}, {"frequency_cm-1": 538, "symmetry": "A", "area_percent_of_strongest": 4, "kinetic_energy_and_motion": "O 63%, Si 37%"}, {"frequency_cm-1": 543, "symmetry": "B", "area_percent_of_strongest": 8, "kinetic_energy_and_motion": "O 58%, Si 42%"}, {"frequency_cm-1": 545, "symmetry": "A", "area_percent_of_strongest": 68, "kinetic_energy_and_motion": "O 60%, Si 40%"}, {"frequency_cm-1": 586, "symmetry": "B", "area_percent_of_strongest": "<1", "kinetic_energy_and_motion": "O 59%, Si 40%"}, {"frequency_cm-1": 587, "symmetry": "A", "area_percent_of_strongest": "<1", "kinetic_energy_and_motion": "O 59%, Si 41%"}, {"frequency_cm-1": 623, "symmetry": "A", "area_percent_of_strongest": 21, "kinetic_energy_and_motion": "O 61%, Si 39%"}, {"frequency_cm-1": 630, "symmetry": "B", "area_percent_of_strongest": "<1", "kinetic_energy_and_motion": "O 61%, Si 39%"}, {"frequency_cm-1": 705, "symmetry": "A", "area_percent_of_strongest": "<1", "kinetic_energy_and_motion": "Si 62%, O 38%"}, {"frequency_cm-1": 707, "symmetry": "B", "area_percent_of_strongest": "<1", "kinetic_energy_and_motion": "Si 61%, O 39%"}, {"frequency_cm-1": 736, "symmetry": "B", "area_percent_of_strongest": "<1", "kinetic_energy_and_motion": "Si 68%, O 32%; stretches Si–O"}, {"frequency_cm-1": 737, "symmetry": "A", "area_percent_of_strongest": 8, "kinetic_energy_and_motion": "Si 68%, O 32%; stretches Si–O"}, {"frequency_cm-1": 742, "symmetry": "B", "area_percent_of_strongest": "<1", "kinetic_energy_and_motion": "Si 64%, O 36%; stretches Si–O"}, {"frequency_cm-1": 743, "symmetry": "A", "area_percent_of_strongest": 4, "kinetic_energy_and_motion": "Si 66%, O 33%; stretches Si–O"}, {"frequency_cm-1": 750, "symmetry": "B", "area_percent_of_strongest": "<1", "kinetic_energy_and_motion": "Si 64%, O 36%; stretches Si–O"}, {"frequency_cm-1": 751, "symmetry": "A", "area_percent_of_strongest": 1, "kinetic_energy_and_motion": "Si 60%, O 40%; stretches Si–O"}, {"frequency_cm-1": 762, "symmetry": "B", "area_percent_of_strongest": "<1", "kinetic_energy_and_motion": "Si 68%, O 32%; stretches Si–O"}, {"frequency_cm-1": 768, "symmetry": "A", "area_percent_of_strongest": "<1", "kinetic_energy_and_motion": "Si 65%, O 35%; stretches Si–O"}, {"frequency_cm-1": 927, "symmetry": "A", "area_percent_of_strongest": 39, "kinetic_energy_and_motion": "O 75%, Si 25%; stretches Si–O"}, {"frequency_cm-1": 929, "symmetry": "B", "area_percent_of_strongest": "<1", "kinetic_energy_and_motion": "O 78%, Si 22%; stretches Si–O"}, {"frequency_cm-1": 931, "symmetry": "B", "area_percent_of_strongest": 1, "kinetic_energy_and_motion": "O 72%, Si 28%; stretches Si–O"}, {"frequency_cm-1": 933, "symmetry": "B", "area_percent_of_strongest": "<1", "kinetic_energy_and_motion": "O 78%, Si 22%; stretches Si–O"}, {"frequency_cm-1": 934, "symmetry": "A", "area_percent_of_strongest": 2, "kinetic_energy_and_motion": "O 79%, Si 21%; stretches Si–O"}, {"frequency_cm-1": 936, "symmetry": "A", "area_percent_of_strongest": 3, "kinetic_energy_and_motion": "O 78%, Si 22%; stretches Si–O"}, {"frequency_cm-1": 936, "symmetry": "B", "area_percent_of_strongest": "<1", "kinetic_energy_and_motion": "O 79%, Si 21%; stretches Si–O"}, {"frequency_cm-1": 943, "symmetry": "A", "area_percent_of_strongest": "<1", "kinetic_energy_and_motion": "O 78%, Si 22%; stretches Si–O"}, {"frequency_cm-1": 980, "symmetry": "B", "area_percent_of_strongest": "<1", "kinetic_energy_and_motion": "O 77%, Si 23%; stretches Si–O"}, {"frequency_cm-1": 981, "symmetry": "A", "area_percent_of_strongest": 1, "kinetic_energy_and_motion": "O 78%, Si 22%; stretches Si–O"}, {"frequency_cm-1": 982, "symmetry": "B", "area_percent_of_strongest": "<1", "kinetic_energy_and_motion": "O 71%, Si 29%; stretches Si–O"}, {"frequency_cm-1": 988, "symmetry": "A", "area_percent_of_strongest": "<1", "kinetic_energy_and_motion": "O 77%, Si 23%; stretches Si–O"}, {"frequency_cm-1": 1005, "symmetry": "B", "area_percent_of_strongest": 1, "kinetic_energy_and_motion": "O 67%, Si 33%; stretches Si–O"}, {"frequency_cm-1": 1006, "symmetry": "A", "area_percent_of_strongest": 4, "kinetic_energy_and_motion": "O 61%, Si 39%; stretches Si–O"}, {"frequency_cm-1": 1010, "symmetry": "A", "area_percent_of_strongest": "<1", "kinetic_energy_and_motion": "O 57%, Si 43%; stretches Si–O"}, {"frequency_cm-1": 1014, "symmetry": "B", "area_percent_of_strongest": "<1", "kinetic_energy_and_motion": "O 72%, Si 28%; stretches Si–O"}, {"frequency_cm-1": 1018, "symmetry": "B", "area_percent_of_strongest": "<1", "kinetic_energy_and_motion": "O 61%, Si 39%; stretches Si–O"}, {"frequency_cm-1": 1021, "symmetry": "B", "area_percent_of_strongest": "<1", "kinetic_energy_and_motion": "O 65%, Si 35%; stretches Si–O"}, {"frequency_cm-1": 1022, "symmetry": "A", "area_percent_of_strongest": 2, "kinetic_energy_and_motion": "O 73%, Si 27%; stretches Si–O"}, {"frequency_cm-1": 1026, "symmetry": "A", "area_percent_of_strongest": 22, "kinetic_energy_and_motion": "O 68%, Si 32%; stretches Si–O"}, {"frequency_cm-1": 1051, "symmetry": "B", "area_percent_of_strongest": 2, "kinetic_energy_and_motion": "O 63%, Si 37%; stretches Si–O"}, {"frequency_cm-1": 1053, "symmetry": "A", "area_percent_of_strongest": 11, "kinetic_energy_and_motion": "O 63%, Si 37%; stretches Si–O"}, {"frequency_cm-1": 1056, "symmetry": "A", "area_percent_of_strongest": 4, "kinetic_energy_and_motion": "O 73%, Si 27%; stretches Si–O"}, {"frequency_cm-1": 1059, "symmetry": "B", "area_percent_of_strongest": "<1", "kinetic_energy_and_motion": "O 65%, Si 35%; stretches Si–O"}, {"frequency_cm-1": 1064, "symmetry": "A", "area_percent_of_strongest": 100, "kinetic_energy_and_motion": "O 59%, Si 41%; stretches Si–O"}, {"frequency_cm-1": 1069, "symmetry": "B", "area_percent_of_strongest": 2, "kinetic_energy_and_motion": "O 64%, Si 36%; stretches Si–O"}, {"frequency_cm-1": 1070, "symmetry": "B", "area_percent_of_strongest": 2, "kinetic_energy_and_motion": "O 73%, Si 27%; stretches Si–O"}, {"frequency_cm-1": 1084, "symmetry": "A", "area_percent_of_strongest": "<1", "kinetic_energy_and_motion": "O 68%, Si 32%; stretches Si–O"}, {"frequency_cm-1": 1098, "symmetry": "B", "area_percent_of_strongest": "<1", "kinetic_energy_and_motion": "O 71%, Si 29%; stretches Si–O"}, {"frequency_cm-1": 1101, "symmetry": "B", "area_percent_of_strongest": "<1", "kinetic_energy_and_motion": "O 71%, Si 29%; stretches Si–O"}, {"frequency_cm-1": 1102, "symmetry": "A", "area_percent_of_strongest": 4, "kinetic_energy_and_motion": "O 75%, Si 24%; stretches Si–O"}, {"frequency_cm-1": 1163, "symmetry": "A", "area_percent_of_strongest": "<1", "kinetic_energy_and_motion": "O 62%, Si 38%; stretches Si–O"}], "optical_modes_by_where_symmetry_allows_them": {"Raman and infrared": "77A + 76B"}, "mean_electronic_permittivity": 2.68}, "ground_state": {"method": "r²SCAN", "program": "dft", "energy_above_hull_meV_per_atom": 0, "magnetic_order": "none"}, "run_times": {"this_property": ["r²SCAN DFPT Γ-point phonons, permittivity and Born charges with their ground state (52 atoms, 12 k-points, 12-point k-mesh for the density and further k-points of its own for the field's response): 7.2 min on 16 vCPUs (AMD EPYC).", "r²SCAN DFPT Raman tensors and χ⁽²⁾ with their ground state (52 atoms, 4 k-points, 32-point k-mesh for the density and further k-points of its own for the field's response): 3.0 min on 16 vCPUs (AMD EPYC).", "Together these used 2.7 vCPU-hours."]}}